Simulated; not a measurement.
{"formula": "YIrGa2", "space_group": "Cmcm", "property": "plasma frequency and Fermi velocity", "method": {"name": "r²SCAN", "program": "The DFT code and BoltzTraP2 26.3.1", "known_error": "In our tests on 28 metals, its plasma frequencies missed the measured ones by 13% in the median and were mostly too high, most of all in the magnets Fe and FeSn, at 1.7 and 2.6 times the measured."}, "notes": ["BoltzTraP2 interpolated the bands from 1623 irreducible k-points. The sums over the Fermi surface are at 300 K, without spin–orbit coupling. The plasma frequency is Drude's, unscreened. All electrons are taken to have one mean free path λ, which isn't calculated. Correlations that make electrons heavier are left out."], "structure": {"cell": {"a": 4.276, "b": 10.164, "c": 6.726}, "sites": [["Y", "4c", 0, 0.0799, 0.25], ["Ir", "4c", 0, 0.7946, 0.25], ["Ga", "8f", 0, 0.3613, 0.0546]], "relaxed_in": "r²SCAN", "starting_structure": "a calculated one from the Alexandria database"}, "values": {"plasma_frequency_eV": 4.65, "rms_fermi_velocity_1e5_m_per_s": 5.05, "resistivity_times_mean_free_path_1e-16_ohm_m2": 12.4, "lowest_plasma_frequency_eV": 4.13, "highest_plasma_frequency_eV": 5.34, "resistivity_times_mean_free_path_along_best_axis_1e-16_ohm_m2": 9.93, "resistivity_times_mean_free_path_along_worst_axis_1e-16_ohm_m2": 14.7}, "ground_state": {"method": "r²SCAN", "program": "dft", "energy_above_hull_meV_per_atom": 18, "magnetic_order": "none"}, "notes_on_the_results": {"notes": ["The plasma frequency is 5.34 eV along a, 4.40 along c and 4.13 along b, with a root mean square of 4.65. On their own k-mesh, these sums have 0.59 states per eV and atom at the Fermi level.", "The resistivity times λ is 9.93 × 10⁻¹⁶ Ω m² along a, 13.8 along c and 14.7 along b, with a harmonic mean of 12.4.", "The remaining notes are on the crystal's structure and ground state.", "The crystal's relaxation began in space group P2_1/m with 8 atoms in the primitive cell, and ended within 0.03 Å of the higher symmetry of space group Cmcm."]}, "run_times": {"this_property": ["r²SCAN single point with band energies (8 atoms, 288 k-points, bands at 102 k-points): 19 s on 4 vCPUs (AMD EPYC).", "r²SCAN single point with band energies, 6 runs (8 atoms, 288 k-points): from 11 s (bands at 240 k-points) to 38 s (bands at 1,623 k-points) on 16 vCPUs (AMD EPYC), summing to 1.8 min.", "BoltzTraP2, band interpolation and Boltzmann transport, 4 runs (8 atoms, 6 bands): from 6 s (102 irreducible k-points) to 17 s (1,623 irreducible k-points) on 4 vCPUs (Intel Xeon), summing to 40 s.", "Together these used 32 vCPU-minutes."]}}